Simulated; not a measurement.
{"material": "amorphous Si₂₄Se₅₀Te₂₆", "nominal_atomic_percent": {"Se": 50.0, "Si": 24.0, "Te": 26.0}, "how_its_cells_were_made": "A learned potential (a NEP) cooled 6 melts of about 100 atoms (starting temperature 1200 K) at 0.7 K/ps, under 0.3 GPa, and another, PET-MAD, annealed them. VASP, in r²SCAN+rVV10 without spin, then relaxed each glass's atoms and volume at 0 K. The melts were cooled under a load, which was chosen to bring six trial glasses near their measured densities. So fast a quench leaves more disorder than a real glass has, and the composition may really crystallise or unmix.", "cell": "Number 5 of 6. One cell's values scatter about the glass's.", "atoms_in_the_cell": {"Se": 50, "Si": 24, "Te": 26}, "structure": {"method": "A learned potential's quench, last relaxed in r²SCAN+rVV10 by our DFT code.", "cubic_cell_side_angstrom": 14.961, "positions_angstrom": {"Se": [[1.02, 1.61, 5.57], [9.91, 7.33, 6.65], [10.01, 1.34, 10.66], [1.69, 12.93, 11.85], [2.86, 12.14, 0.03], [5.35, 8.69, 7.62], [7.32, 14.34, 6.78], [12.3, 9.85, 7.1], [14.73, 9.21, 14.81], [3.43, 4.11, 12.82], [8.28, 10.56, 13.04], [4.19, 0.93, 11.07], [13.1, 14.48, 11.32], [1.79, 14.7, 2.52], [6.33, 5.2, 6.53], [4.44, 6.07, 9.79], [10.79, 12.78, 14.11], [12.4, 6.94, 9.5], [0.68, 1.75, 11.88], [13.94, 11.75, 9.35], [8.4, 11.59, 1.68], [11.96, 2.69, 7.84], [11.5, 9.63, 1.15], [7.9, 7.68, 10.11], [8.56, 10.87, 7.27], [6.69, 6.28, 13.21], [5.26, 13.51, 2.5], [4.5, 2.56, 4.36], [13.73, 6.38, 6.32], [4.03, 2.41, 7.83], [1.95, 4.18, 1.6], [2.5, 11.21, 3.63], [9.93, 5.0, 11.85], [10.66, 4.31, 4.17], [10.1, 4.13, 8.11], [11.89, 9.42, 12.26], [7.12, 3.89, 10.12], [12.18, 6.41, 14.33], [6.23, 10.48, 4.4], [14.73, 13.05, 5.36], [10.2, 11.99, 10.41], [14.26, 12.37, 1.68], [10.03, 10.19, 4.16], [5.34, 4.25, 1.09], [4.28, 12.95, 8.93], [11.43, 14.02, 7.83], [3.49, 14.08, 5.8], [3.23, 1.2, 14.75], [1.19, 14.85, 8.98], [14.21, 9.56, 3.76]], "Si": [[5.63, 8.02, 9.81], [3.11, 12.85, 2.1], [10.18, 9.58, 6.33], [12.12, 13.06, 9.82], [7.8, 5.73, 11.32], [4.48, 3.93, 6.16], [10.45, 1.05, 8.4], [12.56, 8.69, 14.34], [1.47, 14.47, 4.77], [2.92, 14.14, 10.31], [3.49, 3.46, 0.05], [14.41, 6.45, 8.52], [4.73, 6.5, 7.56], [6.17, 11.43, 2.28], [9.36, 3.49, 10.23], [0.26, 11.63, 3.62], [10.43, 11.16, 12.54], [8.24, 11.31, 5.05], [13.66, 10.19, 1.63], [8.55, 12.35, 14.48], [3.29, 1.37, 5.94], [2.85, 1.92, 12.62], [12.05, 7.59, 7.35], [0.01, 13.49, 10.41]], "Te": [[11.52, 0.12, 3.47], [13.39, 5.95, 1.58], [5.16, 12.67, 12.99], [4.61, 9.6, 11.52], [2.71, 5.76, 6.26], [7.09, 14.34, 13.92], [9.95, 0.47, 1.26], [8.34, 1.68, 7.11], [13.56, 1.75, 2.51], [6.54, 7.73, 1.64], [11.45, 6.57, 3.41], [7.89, 1.98, 2.19], [0.63, 8.52, 11.44], [8.4, 13.76, 4.53], [2.46, 6.69, 1.91], [7.22, 4.0, 14.38], [4.67, 6.91, 3.5], [13.86, 0.61, 0.07], [0.53, 4.48, 9.65], [9.11, 4.43, 2.01], [14.34, 5.48, 11.93], [2.93, 7.74, 12.71], [4.91, 9.84, 0.79], [6.29, 12.23, 10.39], [14.54, 3.06, 13.76], [1.11, 8.38, 8.75]]}}, "density": {"method": "The volume that VASP's r²SCAN+rVV10 gave after the learned potential's quench.", "known_error": "It was about 4% under the measured density in 32 chalcogenide glasses and films.", "g_per_cm3": 3.94}, "thermal_conductivity": {"method": "Calculated by the harmonic theory of Allen and Feldman, in r²SCAN+rVV10 without spin, by our plane-wave PAW DFT code. That relaxed the cell's atoms again at its volume, to 0.003 eV/Å, and found its force constants by perturbation theory, at 300 eV and Γ. They were interpolated to 4×4×4 wavevectors. The long-ranged forces of the Born charges are left out in this cell, where the filled and empty levels at that k-point, which may be a defect's, lie within 0.5 eV, and the levels there are smeared by 0.05 eV. A mode's diffusivity sums its couplings to the others by the heat flux, and we gave that sum's delta function a Gaussian's standard deviation of 0.41 meV, which is four spacings of the lower half of the modes. The modes have Bose–Einstein statistics, and the structure is frozen at every temperature. Anharmonicity, the long free paths of sound waves, any electrons' heat and a film's interfaces are left out.", "known_error": "It usually reads low, and it failed its check on changes. For about 35 chalcogenide glasses and films at room temperature, it gave a median of about 0.75 of the measured value, and 0.6 to 1.15 for eight in ten. Most bulk selenides read about 0.7, as did Ge₂Sb₂Te₅, the best-measured film, while one laboratory's films and two Te-rich glasses mostly read high. It followed the changes among bulk Ge–Ga–Se glasses, but among like tellurides it did worse than assuming none. Other temperatures are unchecked, and many such glasses soften or crystallise below 600 K.", "cautions": ["Some of these results are doubtful; see the notes after them."], "at_300_k_w_per_m_k": 0.115, "along_x_y_and_z_at_300_k_w_per_m_k": [0.12, 0.114, 0.112], "by_temperature_w_per_m_k": {"100 K": 0.102, "150 K": 0.108, "200 K": 0.112, "250 K": 0.114, "300 K": 0.115, "400 K": 0.117, "500 K": 0.117, "600 K": 0.118}, "notes_on_the_results": {"cautions": ["In this cell, some interpolated modes away from Γ are imaginary, and are left out.", "In this cell, halving or doubling the Gaussian changes the value at 300 K by 11%."]}}, "run_times": ["r²SCAN+rVV10 relaxation, perturbation theory and Allen–Feldman sums in our DFT code (100 atoms): 1,039 s on 16 vCPUs (AMD EPYC)."]}